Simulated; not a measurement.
{"formula": "Y2PdSn2", "space_group": "C2/m", "property": "plasma frequency and Fermi velocity", "method": {"name": "r²SCAN", "program": "The DFT code and BoltzTraP2 26.3.1", "known_error": "In our tests on 28 metals, its plasma frequencies missed the measured ones by 13% in the median and were mostly too high, most of all in the magnets Fe and FeSn, at 1.7 and 2.6 times the measured."}, "notes": ["BoltzTraP2 interpolated the bands from 642 irreducible k-points. The sums over the Fermi surface are at 300 K, without spin–orbit coupling. The plasma frequency is Drude's, unscreened. All electrons are taken to have one mean free path λ, which isn't calculated. Correlations that make electrons heavier are left out.", "These are the figures of the magnetic order that is given, and can change much with that order."], "caution": "The crystal's structure or ground state is in some doubt; see the notes after the results.", "structure": {"cell": {"a": 11.028, "b": 4.553, "c": 10.869, "beta": 116.68}, "sites": [["Y", "4i", 0.0075, 0, 0.3309], ["Y", "4i", 0.1819, 0, 0.1093], ["Pd", "4i", 0.2806, 0, 0.6591], ["Sn", "4i", 0.351, 0, 0.4366], ["Sn", "4i", 0.4708, 0, 0.1195]], "relaxed_in": "r²SCAN", "starting_structure": "a calculated one from the Alexandria database"}, "values": {"plasma_frequency_eV": 2.59, "rms_fermi_velocity_1e5_m_per_s": 3.32, "resistivity_times_mean_free_path_1e-16_ohm_m2": 27.7, "lowest_plasma_frequency_eV": 2.23, "highest_plasma_frequency_eV": 2.83, "resistivity_times_mean_free_path_along_best_axis_1e-16_ohm_m2": 22.4, "resistivity_times_mean_free_path_along_worst_axis_1e-16_ohm_m2": 34.0, "spin_polarisation_of_current_percent": 13}, "ground_state": {"method": "r²SCAN", "program": "dft", "energy_above_hull_meV_per_atom": 21, "magnetic_order": "ferromagnetic"}, "notes_on_the_results": {"notes": ["The plasma frequency is 2.83 eV at 17° from a, 2.68 along b and 2.23 at 17° from the normal to the ab plane, with a root mean square of 2.59.", "The resistivity times λ is 22.4 × 10⁻¹⁶ Ω m² at 10° from [10−1], 29.1 along b and 34.0 at 11° from [101], with a harmonic mean of 27.7.", "The mean plasma frequency is 1.94 eV for the majority spin and 1.72 eV for the minority spin, which add in squares. In these sums the two spins have 0.44 and 0.13 states per eV and atom, with root-mean-square velocities of 2.84 and 4.59 × 10⁵ m/s. With one relaxation time, the current's spin polarisation is 13%, in favour of the majority spin.", "The remaining notes are on the crystal's structure and ground state.", "DFT often gives a metal weak moments that the real one lacks, so this one's may not be real."]}, "run_times": {"this_property": ["r²SCAN single point with band energies, 5 runs (10 atoms, 450 k-points, spin-polarised): from 40 s (bands at 86 k-points) to 69 s (bands at 320 k-points) on 16 vCPUs (AMD EPYC), summing to 4.8 min.", "BoltzTraP2, band interpolation and Boltzmann transport, 3 runs (10 atoms): from 5 s (12 bands, 86 irreducible k-points) to 8 s (14 bands, 642 irreducible k-points) on 4 vCPUs (AMD EPYC), summing to 18 s.", "Together these used 78 vCPU-minutes."]}}